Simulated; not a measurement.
{"formula": "Ta2VSe2S4", "space_group": "R3m", "property": "plasma frequency and Fermi velocity", "method": {"name": "r²SCAN+rVV10", "program": "The DFT code and BoltzTraP2 26.3.1", "known_error": "In our tests on 28 metals, its plasma frequencies missed the measured ones by 13% in the median and were mostly too high, most of all in the magnets Fe and FeSn, at 1.7 and 2.6 times the measured."}, "notes": ["BoltzTraP2 interpolated the bands from 2482 irreducible k-points. The sums over the Fermi surface are at 300 K, without spin–orbit coupling. The plasma frequency is Drude's, unscreened. All electrons are taken to have one mean free path λ, which isn't calculated. Correlations that make electrons heavier are left out.", "These are the figures of the magnetic order that is given, and can change much with that order.", "The remaining notes are on the crystal's structure and ground state.", "Without a U, r²SCAN+rVV10 can turn an insulating sulfide or selenide with moments into a metal, as r²SCAN did GaV₄S₈ in our tests, though most such metals had no gap in HSE06 either.", "r²SCAN+rVV10 can give a metal moments that are too large, or that the real one lacks, and can choose the wrong order."], "caution": "The crystal's structure or ground state is in some doubt; see the notes after the results.", "values": {"plasma_frequency_eV": 1.82, "rms_fermi_velocity_1e5_m_per_s": 2.59, "resistivity_times_mean_free_path_1e-16_ohm_m2": 44.7, "lowest_plasma_frequency_eV": 0.29, "highest_plasma_frequency_eV": 2.22, "resistivity_times_mean_free_path_along_best_axis_1e-16_ohm_m2": 30.3, "resistivity_times_mean_free_path_along_worst_axis_1e-16_ohm_m2": 967, "spin_polarisation_of_current_percent": 22}, "structure": {"cell": {"a": 3.328, "c": 56.117}, "sites": [["Ta", "3a", 0, 0, 0], ["Ta", "3a", 0, 0, 0.4433], ["V", "3a", 0, 0, 0.2211], ["Se", "3a", 0, 0, 0.8596], ["Se", "3a", 0, 0, 0.9159], ["S", "3a", 0, 0, 0.0822], ["S", "3a", 0, 0, 0.1377], ["S", "3a", 0, 0, 0.3056], ["S", "3a", 0, 0, 0.361]], "relaxed_in": "r²SCAN+rVV10", "starting_structure": "a calculated one from the Alexandria database"}, "ground_state": {"method": "r²SCAN+rVV10", "program": "dft", "energy_above_hull_meV_per_atom": 30, "magnetic_order": "ferromagnetic", "kind_of_order_is_decided_in_this_method": false}, "notes_on_the_results": {"notes": ["The plasma frequency is 2.22 eV in the ab plane and 0.29 along c, with a root mean square of 1.82.", "The resistivity times λ is 30.3 × 10⁻¹⁶ Ω m² in the ab plane and 967 along c, with a harmonic mean of 44.7.", "The mean plasma frequency is 1.42 eV for the majority spin and 1.14 eV for the minority spin, which add in squares. In these sums the two spins have 0.09 and 0.28 states per eV and atom, with root-mean-square velocities of 4.03 and 1.87 × 10⁵ m/s. With one relaxation time, the current's spin polarisation is 22%, in favour of the majority spin.", "The remaining notes are on the crystal's structure and ground state.", "The crystal's relaxation began in space group P3m1 with 9 atoms in the primitive cell, and didn't keep that symmetry.", "The magnetic order is undecided, since the lowest states are too close to rank with confidence."]}, "run_times": {"this_property": ["r²SCAN+rVV10 single point with band energies, 10 runs (9 atoms, 512 k-points, spin-polarised): from 47 s (bands at 124 k-points) to 1.7 min (bands at 827 k-points) on 16 vCPUs (AMD EPYC), summing to 12 min.", "BoltzTraP2, band interpolation and Boltzmann transport, 4 runs (9 atoms, 9 bands): from 3 s (124 irreducible k-points) to 29 s (2,482 irreducible k-points) on 4 vCPUs (AMD EPYC), summing to 42 s.", "Together these used 3.3 vCPU-hours."]}}